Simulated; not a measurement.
{"formula": "CuNbF6", "space_group": "Fm-3m", "property": "Seebeck coefficient against doping and temperature", "of": {"carriers": "electrons"}, "method": {"name": "Boltzmann equation at a constant relaxation time, on r²SCAN's bands with spin–orbit coupling", "program": "The DFT code and BoltzTraP2 26.3.1", "known_error": "In our tests on 18 doped crystals with gaps under 1 eV in r²SCAN, it missed 76 measured coefficients by 24 μV/K in the median, and nine in ten by under 100."}, "notes": ["The undoped values hang on the gap, and the coefficient above all on the assumption that electrons and holes have the same relaxation time. At 300 K they hold only for a perfect crystal, since a real one's defects can outnumber so few carriers.", "Each mass is that of one parabolic band with as many electrons and the same conductivity or Seebeck coefficient. Those are of the electrons alone, and count the undoped crystal's own among them.", "While one sign of carrier conducts, the coefficient depends on how the relaxation time changes with energy, and not on its length. The second set of values has scattering in proportion to the density of states, which in doped crystals missed measurements by more, nearly always falling short, and sometimes had the wrong sign.", "Doping only moves the Fermi level in the static crystal's bands, which is crude at 10²¹ per cm³. Phonon drag and polarons are left out, and whether the crystal can be so doped or so heated isn't calculated.", "The remaining notes are on the crystal's structure and ground state.", "r²SCAN puts Cu's and Ag's filled d levels too high, so such a compound's gap is typically 1 to 2 eV too narrow, and can close."], "caution": "Some of these results are doubtful; see the notes after them.", "values": {"net_doping_per_cm3": [1e+18, 1e+19, 1e+20, 1e+21], "seebeck_coefficient_microvolt_per_K": {"300 K": [-819, -621, -423, -228], "600 K": [388, 230, -399, -273], "900 K": [299, 294, 230, -197]}, "seebeck_coefficient_with_scattering_by_density_of_states_microvolt_per_K": {"300 K": [-755, -557, -359, -165], "600 K": [408, 257, -362, -237], "900 K": [339, 335, 283, -154]}, "conductivity_over_relaxation_time_1e18_per_ohm_m_s": {"300 K": [0.0022, 0.022, 0.22, 2.0], "600 K": [0.06, 0.051, 0.11, 0.94], "900 K": [0.57, 0.56, 0.48, 0.68]}, "undoped_seebeck_coefficient_microvolt_per_K": {"300 K": 560, "600 K": 402, "900 K": 300}, "undoped_seebeck_coefficient_with_scattering_by_density_of_states_microvolt_per_K": {"300 K": 346, "600 K": 422, "900 K": 340}, "undoped_conductivity_over_relaxation_time_1e18_per_ohm_m_s": {"300 K": 6.7e-05, "600 K": 0.061, "900 K": 0.57}, "undoped_carriers_of_each_sign_per_cm3": {"300 K": 8500000000000000.0, "600 K": 1.2e+19, "900 K": 1.5e+20}, "fermi_level_above_the_conduction_band_bottom_eV": {"300 K": [-0.2, -0.14, -0.08, -0.01], "600 K": [-0.32, -0.3, -0.22, -0.09], "900 K": [-0.33, -0.33, -0.31, -0.18]}, "conductivity_mass_in_electron_masses": {"300 K": [13, 13, 13, 14], "600 K": [28, 28, 28, 30], "900 K": [45, 45, 45, 47]}, "seebeck_mass_in_electron_masses": {"300 K": [12, 12, 12, 12], "600 K": [9.2, 9.2, 9.2, 8.9], "900 K": [7.1, 7.1, 7.1, 6.8]}, "highest_power_factor_over_relaxation_time_1e10_W_per_m_K2_s": {"300 K": 10, "600 K": 7.0, "900 K": 2.7}, "doping_at_that_power_factor_per_cm3": {"300 K": 1e+21, "600 K": 1e+21, "900 K": 1e+21}, "seebeck_coefficient_at_that_power_factor_microvolt_per_K": {"300 K": -228, "600 K": -273, "900 K": -197}, "gap_of_these_bands_eV": 0.65}, "structure": {"cell": {"a": 8.13}, "sites": [["Cu", "4a", 0, 0, 0], ["Nb", "4b", 0.5, 0.5, 0.5], ["F", "24e", 0.2643, 0, 0]], "relaxed_in": "r²SCAN", "starting_structure": "a calculated one from the Open Quantum Materials Database"}, "ground_state": {"method": "r²SCAN", "program": "dft", "energy_above_hull_meV_per_atom": 46, "magnetic_order": "none"}, "notes_on_the_results": {"notes": ["The undoped crystal's own electrons and holes change the coefficient by 10 μV/K or more up to 10²⁰ per cm³ at 600 K and up to 10²¹ at 900 K, and the second set's often at heavier doping and lower temperature too. Those values, of which some even have their sign reversed, hang on the gap, and on giving electrons and holes the same relaxation time. r²SCAN usually makes a gap too narrow. HSE06 gives these bands a gap of 1.89 eV.", "The electrons are so heavy that they may hop rather than move in bands, which the calculation assumes.", "The bands have a gap of 0.65 eV, against a gap of 0.70 eV without spin–orbit coupling.", "Within 0.3 eV of their bottom, the conduction bands have minima at L (4 valleys), at L (4 valleys, 0.06 eV higher) and at L (4 valleys, 0.17 eV higher). Valleys with a barrier of under 15 meV between them count as one. Where two bands cross, the interpolation can make the crossing look like a valley.", "The sums count the calculated bands' states within 1.2 eV of the band edges, with BoltzTraP2's limit on the Fermi function's argument (fd._FD_XMAX) set to 60. For the second set, our script finds the mean squared velocity at each energy in bins of 0.005 meV, on up to eight randomly shifted k-meshes.", "BoltzTraP2 interpolated the bands from 70 k-points that symmetry leaves distinct, and misses further points near the edges by about 1 meV. As a check, the sums were repeated with those further points in the interpolation, with other random shifts. That changes the given tables of Seebeck coefficients and conductivities by 1% or less, with a coefficient's size taken as at least 86 μV/K and at most 500.", "The highest power factor is sought among the dopings of 10¹⁷ to 10²¹ per cm³ that give the coefficient the carriers' own sign, and leave the Fermi level within 0.5 eV of the gap. At 300, 600 and 900 K it is still rising at one of those limits."]}, "run_times": {"this_property": ["r²SCAN+SOC single point with band energies (8 atoms, 5×5×5 k-mesh, bands at 20 k-points): 8 s on 4 vCPUs (AMD EPYC).", "r²SCAN+SOC single point with band energies (8 atoms, 5×5×5 k-mesh, bands at 70 k-points): 14 s on 16 vCPUs (Intel Xeon).", "BoltzTraP2, band interpolation and Boltzmann transport, 2 runs (8 atoms, 8 bands): 18 s (70 irreducible k-points) and 18 s (90 irreducible k-points) on 4 vCPUs (Intel Xeon).", "BoltzTraP2, band interpolation and search for valleys (8 atoms, 8 bands, 70 irreducible k-points): 3 s on 4 vCPUs (AMD EPYC).", "Together these used 6.9 vCPU-minutes."]}}